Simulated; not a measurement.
{"formula": "K2Pb2O3", "space_group": "I2_13", "property": "elastic stiffness", "method": {"name": "r²SCAN, from the stresses under strains of about 1% with the atoms relaxed, at 0 K", "program": "dft", "known_error": "In our tests of r²SCAN on semiconductors and insulators without moments, the bulk modulus was typically 6% from the measured one (167 crystals), and the shear modulus 4%, mostly too high (57)."}, "notes": ["The constants are the independent ones, in Voigt's notation.", "The first three moduli are a polycrystal's, as Hill's means of Reuss's and Voigt's bounds, and they give the sound speeds and the Debye temperature. The hydrostatic bulk modulus is a single crystal's, in the limit of zero pressure. The minimum conductivity is Cahill's estimate of what vibrations alone would carry in the same solid fully disordered, at high temperature, and isn't the crystal's.", "An elastically stable crystal can still have unstable vibrations.", "The values leave out spin–orbit coupling.", "The remaining notes are on the crystal's structure and ground state.", "The gap in r²SCAN is typically 20 to 30% too narrow, by our tests.", "With spin–orbit coupling a gap in r²SCAN is usually too narrow, so it needn't be nearer the real one than the gap without."], "caution": "The crystal's structure or ground state is in some doubt; see the notes after the results.", "structure": {"cell": {"a": 8.45}, "sites": [["K", "8a", 0.0239, 0.0239, 0.0239], ["Pb", "8a", 0.2567, 0.2567, 0.2567], ["O", "12b", 0.2858, 0, 0.25]], "relaxed_in": "r²SCAN", "starting_structure": "a measured one from the Crystallography Open Database"}, "values": {"bulk_modulus_GPa": 24.5, "shear_modulus_GPa": 15.4, "young_modulus_GPa": 38.2, "poisson_ratio": 0.24, "elastically_stable": true, "elastic_constants_GPa": {"C11": 43.4, "C12": 15.0, "C44": 16.2}, "density_g_per_cm3": 5.95, "hydrostatic_bulk_modulus_GPa": 24.5, "bulk_modulus_bounds_GPa": [24.5, 24.5], "shear_modulus_bounds_GPa": [15.4, 15.4], "universal_anisotropy_index": 0.01, "bulk_over_shear_modulus": 1.59, "young_moduli_along_x_y_z_GPa": [35.7, 35.7, 35.7], "linear_compressibilities_along_x_y_z_per_TPa": [13.6, 13.6, 13.6], "longitudinal_sound_speed_km_per_s": 2.75, "transverse_sound_speed_km_per_s": 1.61, "mean_sound_speed_km_per_s": 1.78, "debye_temperature_K": 191, "minimum_lattice_thermal_conductivity_W_per_m_K": 0.43}, "measured": ["Measured: density 5.98 g/cm³ (cubic)."], "ground_state": {"method": "r²SCAN", "program": "dft", "energy_above_hull_meV_per_atom": 0, "magnetic_order": "none"}, "notes_on_the_results": {"notes": ["The remaining notes are on the crystal's structure and ground state.", "Learned potentials relaxed some other structures of this formula and put them higher, and DFT didn't calculate them, so one may still be lower."]}, "run_times": {"this_property": ["r²SCAN relaxation in a fixed cell for the elastic constants, 2 runs (14 atoms, 4×4×4 k-mesh, 5 steps): 17 s each on 16 vCPUs (AMD EPYC).", "r²SCAN relaxation in a fixed cell for the elastic constants (14 atoms, 4×4×4 k-mesh, 3 steps): 17 s on 4 vCPUs (AMD EPYC).", "Together these used 10 vCPU-minutes."]}}